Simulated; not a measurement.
{"formula": "Li4CeO4", "space_group": "Cmcm", "property": "band gap", "method": {"name": "HSE06, without phonons or spin–orbit coupling, but for the values that name the coupling", "program": "dft", "known_error": "In our three tests on gaps that end in an empty f level, HSE06 without spin–orbit coupling lay 0 to 1.1 eV above the measured optical gap."}, "notes": ["The change that spin–orbit coupling makes to the gap is from HSE06 made self-consistent with it.", "Coordinates of k are in the reciprocal axes of the conventional cell."], "values": {"band_gap_eV": 3.7, "gap_type": "direct", "valence_top_at": "zone-boundary point k = (1, 0, 0)", "conduction_bottom_at": "zone-boundary point k = (1, 0, 0)", "least_direct_gap_eV": 3.7, "band_gap_with_spin_orbit_eV": 3.62, "least_direct_gap_with_spin_orbit_eV": 3.62}, "structure": {"cell": {"a": 8.421, "b": 6.644, "c": 6.884}, "sites": [["Li", "8e", 0.1532, 0, 0], ["Li", "8g", 0.1439, 0.2408, 0.25], ["Ce", "4c", 0, 0.6289, 0.25], ["O", "8f", 0, 0.2345, 0.0303], ["O", "8g", 0.2388, 0.5003, 0.25]], "relaxed_in": "r²SCAN", "starting_structure": "a calculated one from the Alexandria database"}, "ground_state": {"method": "r²SCAN", "program": "dft", "energy_above_hull_meV_per_atom": 49, "band_gap_eV": 2.14, "magnetic_order": "none"}, "run_times": {"this_property": ["HSE06 single point (18 atoms, 64 k-points): 46 s on 16 vCPUs (AMD EPYC).", "r²SCAN+SOC single point with band energies (18 atoms, 32 k-points, with a search for the band edges over many further k-points): 7 s on 16 vCPUs (Intel Xeon).", "HSE06+SOC single point with band energies (18 atoms, 64 k-points, bands at 1 k-point): 8.5 min on 16 vCPUs (Intel Xeon).", "Together these used 2.5 vCPU-hours."]}}